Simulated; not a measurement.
{"formula": "Tl3Zn2VF9", "space_group": "P-3m1", "property": "orbital make-up of the electronic states", "method": {"name": "r²SCAN+U (U = 1 eV on V), with Löwdin's projections of the states", "program": "our DFT code", "known_error": "In our tests on eleven compounds of Cr to Ni, VASP's U, which acts on other orbitals than our DFT code's, gave the d states 1 to 9 points more of the valence edge, in one made the lowest empty state another band's, and moved the d states' centre up by up to 0.4 eV and the anion's p down by up to 0.6 in the five where those were compared, while another choice of orbitals often changes a share by 10 to 60% of itself."}, "notes": ["Our DFT code projects the states on free atoms' orbitals, made orthogonal by Löwdin's method, and our own script averages over energy, so counts and shares are approximate.", "A shell's centre is the mean energy of the middle 80% of its filled states, over all its element's atoms, and its marks are the means around their 10% and 90% points. Its count includes its share of the bonds, so a formally empty shell has one too.", "What a shell has below the lowest energy that is counted, as in the 2s bands of N, O and F, is left out, so its count can be short.", "In our tests against measurement (in arXiv:1505.05245 and arXiv:2007.11150), r²SCAN put the d states of Zn and Cd 1.6 to 3.2 eV too high.", "Energies are from the valence-band top, and states are counted down to −12 eV, or −17 for Tl 6s and Zn 3d. A shell may have gaps between its marks, so its centre is a mean and needn't be a level. Weight in a distant band can pull a mark far out, and the centre too.", "The U lowers the filled states of the shell that it acts on and raises the empty ones, so these figures depend on its size.", "The shares of the highest filled and the lowest empty state are means over any states that are degenerate with them. Those within 0.3 eV can differ, since a flatter band nearby can outweigh that state.", "The rest of the states lies in shells that aren't named, such as most elements' outer s, or in no orbital, as between the atoms. Most metals' empty p shells aren't projected on, so their neighbours' counts and shares take in part of that weight.", "These states are calculated without spin–orbit coupling, which would split Tl 6p.", "The remaining notes are on the crystal's structure and ground state.", "In our tests on five chlorides and bromides, the gap in r²SCAN with a U was up to 1.5 eV too narrow. We have tested no fluoride, whose gap may be several eV too narrow.", "With spin–orbit coupling a gap in r²SCAN+U is usually too narrow, so it needn't be nearer the real one than the gap without.", "r²SCAN+U can choose the wrong magnetic order, or give one to a crystal that really has none."], "caution": "The crystal's structure or ground state is in some doubt; see the notes after the results.", "structure": {"cell": {"a": 5.86, "c": 7.18}, "sites": [["Tl", "1a", 0, 0, 0], ["Tl", "2d", "1/3", "2/3", 0.3327], ["Zn", "2d", "1/3", "2/3", 0.8361], ["V", "1b", 0, 0, 0.5], ["F", "3e", 0.5, 0, 0], ["F", "6i", 0.1692, 0.8308, 0.6704]], "relaxed_in": "r²SCAN+U (U = 1 eV on V)", "starting_structure": "a calculated one from the Alexandria database"}, "values": {"filled_shells": {"Tl 6s": {"electrons_per_atom": 1.9, "centre_eV": -4.49, "lower_mark_eV": -7.7, "upper_mark_eV": -2.8}, "Tl 6p": {"electrons_per_atom": 0.5, "centre_eV": -6.1, "lower_mark_eV": -7.5, "upper_mark_eV": -4.3}, "Zn 3d": {"electrons_per_atom": 10.0, "centre_eV": -6.52, "lower_mark_eV": -8.0, "upper_mark_eV": -4.6}, "V 3d": {"electrons_per_atom": 3.4, "centre_eV": -0.63, "lower_mark_eV": -6.2, "upper_mark_eV": 0.0}, "F 2p": {"electrons_per_atom": 5.7, "centre_eV": -5.8, "lower_mark_eV": -7.8, "upper_mark_eV": -4.3}}, "shares_within_0.3_eV_of_the_valence_band_top_percent": {"V 3d": 91, "F 2p": 8}, "shares_within_0.3_eV_of_the_conduction_band_bottom_percent": {"Tl 6p": 63, "F 2p": 7, "V 3d": 7, "Tl 6s": 1, "the rest": 22}, "shares_of_the_highest_filled_state_percent": {"V 3d": 91, "F 2p": 9}, "shares_of_the_lowest_empty_state_percent": {"Tl 6p": 64, "V 3d": 8, "F 2p": 6, "the rest": 23}, "other_spins_edge_below_the_valence_band_top_eV": 2.7, "other_spins_edge_above_the_conduction_band_bottom_eV": 0.09, "top_and_bottom_have_opposite_spins": false}, "ground_state": {"method": "r²SCAN+U", "program": "our DFT code", "energy_above_hull_meV_per_atom": 1, "magnetic_order": "ferromagnetic", "kind_of_order_is_decided_in_this_method": false}, "notes_on_the_results": {"notes": ["The remaining notes are on the crystal's structure and ground state.", "The magnetic order is undecided, since the lowest states are too close to rank with confidence."]}, "run_times": {"this_property": ["Our DFT code, r²SCAN+U single point with density of states (15 atoms, 100 k-points, 968-point k-mesh for the density of states, spin-polarised): 49 s on 16 vCPUs (Intel Xeon)."]}}